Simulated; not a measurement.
{"formula": "Sr2SnO4", "space_group": "I4/mmm", "property": "core-level binding energy in X-ray photoemission", "of": {"line": "O 1s"}, "method": {"name": "HSE06 without the valence electrons' spin–orbit coupling, with a core electron taken out of one atom in a supercell of 63 atoms, and the valence electrons relaxed (ΔSCF)", "program": "dft", "known_error": "In our tests without moments, this calculation in HSE06 missed 25 measured lines of B to Ti by 0.45 eV on average, mostly on the low side."}, "notes": ["The hole leaves the supercell charged. The DFT code adds 0.58 eV for its periodic images, with the electrons' permittivity of 3.6 to 3.7 that it gives in r²SCAN.", "Counted from the valence band's top, an energy tells as much of that top as of the atom's charge, and a spectrum that is counted from the Fermi level would lie higher.", "The sites of O are numbered as the structure lists them, and a value without a site is the mean over its atoms.", "The energies are the calculation's own, with no measured line to set their scale. In the supercell, the DFT code's search for a lower state of the electrons was off. Satellites, vibrations and surfaces are left out.", "The remaining notes are on the crystal's structure and ground state.", "The gap in r²SCAN is typically 20 to 30% too narrow, by our tests."], "structure": {"cell": {"a": 4.057, "c": 12.622}, "sites": [["Sr", "4e", 0, 0, 0.3537], ["Sn", "2a", 0, 0, 0], ["O", "4c", 0, 0.5, 0], ["O", "4e", 0, 0, 0.1633]], "relaxed_in": "r²SCAN", "starting_structure": "a calculated one from the Materials Project"}, "values": {"binding_energy_from_the_valence_band_top_eV": 526.42, "binding_energy_from_the_valence_band_top_by_site_eV": {"O1": 526.82, "O2": 526.03}, "counted_from": "the valence band's top"}, "ground_state": {"method": "r²SCAN", "program": "dft", "energy_above_hull_meV_per_atom": 6, "magnetic_order": "none"}, "notes_on_the_results": {"notes": ["The same calculation in plain r²SCAN gives a mean of 527.89 eV. Part of that difference is the core's own, and alike in all of the element's crystals.", "The energies include +0.08 eV, by which a finer search of the k-points moves their zero in the ground state's own functional.", "The remaining notes are on the crystal's structure and ground state.", "The crystal lies 6 meV per atom above another structure of this formula, one from the Materials Project in space group P4_2/ncm."]}, "run_times": {"this_property": ["HSE06 single point (7 atoms, 36 k-points): 4 s on 16 vCPUs (AMD EPYC).", "r²SCAN DFPT permittivity and Born charges with their ground state (7 atoms, 100 k-points, further k-points of its own for the field's response): 6 s on 4 vCPUs (AMD EPYC).", "pydefect, image-charge correction: 1 s on 4 vCPUs (AMD EPYC).", "HSE06 ΔSCF core-level binding energy from a ground state and a spin-polarised core-hole run, 2 runs (63 atoms, 4 k-points): 9.9 to 11 min each on 16 vCPUs (AMD EPYC).", "r²SCAN single point (7 atoms, 36 k-points): 3 s on 4 vCPUs (AMD EPYC).", "r²SCAN ΔSCF core-level binding energy from a ground state and a spin-polarised core-hole run, 2 runs (63 atoms, 4 k-points): 27 to 28 s each on 16 vCPUs (AMD EPYC).", "Together these used 5.9 vCPU-hours."]}}